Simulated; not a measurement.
{"formula": "Ca2Mn(PO4)2·2H2O", "space_group": "P-1", "property": "magnetic ordering temperature, exchange couplings and magnons", "method": {"name": "r²SCAN+U (U = 1.7 eV on Mn) fit to collinear orders' energies, with a classical Monte Carlo", "program": "The DFT code and UppASD 6.0.2", "known_error": "On oxides and fluorides with a U it was mostly too low, and came within a quarter of the measured ordering temperature for 7 of 9 in our first test but only 1 of 11 in a second, where it gave 0.1 to 2 times the measured one, and it was far too high for a ferromagnetic iodide."}, "notes": ["The couplings are from the energies of collinear orders, with the relaxed crystal held. 14 runs were made, in cells of up to 38 atoms. The k-meshes have 24 to 30 points.", "They are fitted to E = −Σ J e·e over pairs of unit vectors, so a positive J favours parallel spins. There are 7 couplings, out to 8.7 Å, which take in those of longer bonds. They have as many terms as there are energies, so nothing tests the fit.", "The magnons are from linear spin-wave theory without anisotropy.", "The Curie–Weiss temperature is much rougher than an ordering temperature, and can have the wrong sign where couplings compete.", "A coupling's neighbours are the number of such pairs that an atom of its first site has, on average.", "With the same couplings, quantum spins S would have mean-field and Curie–Weiss temperatures (S + 1)/S times as large as these classical ones.", "With a U the couplings and magnons may still be too strong. Classical spins order too low, which can hide that in the temperature.", "The remaining notes are on the crystal's structure and ground state.", "In our tests on oxides of divalent Mn or Ni, the gap in r²SCAN with a U was mostly too narrow, by up to 1.8 eV.", "r²SCAN+U can choose the wrong magnetic order, or give one to a crystal that really has none."], "caution": "Some of these results are doubtful; see the notes after them.", "structure": {"cell": {"a": 5.506, "b": 5.793, "c": 6.558, "alpha": 90.2, "beta": 102.48, "gamma": 108.78}, "sites": [["Ca", "2i", 0.3354, 0.602, 0.2327], ["Mn", "1a", 0, 0, 0], ["H", "2i", 0.0801, 0.282, 0.6569], ["H", "2i", 0.1901, 0.929, 0.4361], ["P", "2i", 0.3514, 0.7529, 0.7672], ["O", "2i", 0.0684, 0.8426, 0.302], ["O", "2i", 0.1207, 0.6922, 0.8814], ["O", "2i", 0.3033, 0.5434, 0.5997], ["O", "2i", 0.3851, 0.9967, 0.6721], ["O", "2i", 0.3974, 0.2472, 0.0686]], "relaxed_in": "r²SCAN+U (U = 1.7 eV on Mn)", "starting_structure": "a calculated one from the Materials Project"}, "values": {"neel_temperature_K": null, "mean_field_temperature_K": 5.2, "curie_weiss_temperature_K": -5.1, "model_keeps_the_order": true, "magnon_bandwidth_meV": 0.54, "fastest_magnon_speed_km_per_s": 0.44, "slowest_magnon_speed_km_per_s": 0.04, "mean_spins_with_what_they_induce_μB": {"Mn": 5.0}, "chief_couplings": [{"pair": "Mn–Mn", "distance_Å": 5.51, "neighbours": 2, "spins": "opposed", "J_meV": -0.66}, {"pair": "Mn–Mn", "distance_Å": 5.79, "neighbours": 2, "spins": "parallel", "J_meV": 0.01}, {"pair": "Mn–Mn", "distance_Å": 6.56, "neighbours": 2, "spins": "parallel", "J_meV": 0.0}, {"pair": "Mn–Mn", "distance_Å": 6.58, "neighbours": 2, "spins": "opposed", "J_meV": 0.0}, {"pair": "Mn–Mn", "distance_Å": 7.6, "neighbours": 2, "spins": "opposed", "J_meV": 0.0}, {"pair": "Mn–Mn", "distance_Å": 8.39, "neighbours": 2, "spins": "opposed", "J_meV": 0.0}, {"pair": "Mn–Mn", "distance_Å": 8.73, "neighbours": 2, "spins": "parallel", "J_meV": 0.0}]}, "ground_state": {"method": "r²SCAN+U", "program": "dft", "energy_above_hull_meV_per_atom": 0, "magnetic_order": "antiferromagnetic"}, "notes_on_the_results": {"notes": ["All of one atom's couplings add up to: Mn +1.34 meV. In such a sum each counts as positive where it favours this order. In the model, parallel spins lie 1.3 meV per spin above this order, with the structure held.", "In the model this order is stable against every small turn, so no spiral, canting or other order lies lower.", "In a classical Monte Carlo (UppASD) it orders at 1.0 K, against 5.2 K in mean field. Its couplings of over a twentieth of the strongest join the spins only into chains. The Monte Carlo's figure then rests on what little holds the order together, and on the shape of the sample that was simulated, so it isn't given as a value. Whether and where the real crystal orders would also depend on quantum fluctuations and on the anisotropy, which is left out."]}, "run_times": {"this_property": ["r²SCAN+U single point, 14 runs (38 atoms, spin-polarised): from 9 s (24 k-points) to 31 s (30 k-points) on 16 vCPUs, summing to 3.2 min.", "UppASD, classical Heisenberg Monte Carlo temperature scan with the model's ground state and spin waves (2 spins and 14 couplings per cell, supercells of some thousands of spins): 38 s on 16 vCPUs (AMD EPYC).", "Together these used 61 vCPU-minutes."]}}